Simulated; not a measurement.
{"formula": "AuIn", "space_group": "Cmcm", "property": "Bader charges", "method": {"name": "r²SCAN, with Bader's analysis of the density", "program": "our DFT code", "known_error": "In our tests on over 100 crystals, our DFT code's and VASP's mean charges of an element differed by 0.01 e in the median, and by about 0.3 e at most, in perchlorates, where our DFT code's match a calculation with all the electrons."}, "notes": ["A Bader charge is not an oxidation state: in a salt it's usually smaller, and in an alloy it also counts how the atoms share the space.", "Our own script averages the atoms' charges, and gives any maximum of the density on a bond between two like atoms of a non-metal or metalloid to those atoms.", "Electrons between the atoms, as in an electride, count as an atom's unless the density has a maximum there.", "The values leave out spin–orbit coupling."], "structure": {"cell": {"a": 3.661, "b": 10.693, "c": 4.298}, "sites": [["Au", "4c", 0, 0.0908, 0.25], ["In", "4c", 0, 0.3531, 0.25]], "relaxed_in": "r²SCAN", "starting_structure": "a calculated one from the Alexandria database"}, "values": {"mean_charges_e": {"Au": -0.76, "In": 0.76}, "mean_basin_volumes_Å3": {"Au": 23.5, "In": 18.6}}, "ground_state": {"method": "r²SCAN", "program": "our DFT code", "energy_above_hull_meV_per_atom": 8, "magnetic_order": "none"}, "notes_on_the_results": {"notes": ["The remaining notes are on the crystal's structure and ground state.", "The crystal's relaxation began in space group P2_1/m with 4 atoms in the primitive cell, and ended within 0.03 Å of the higher symmetry of space group Cmcm.", "The crystal lies 8 meV per atom above another structure of this formula, one from our own calculations in space group Cmcm too but with its atoms arranged differently."]}, "run_times": {"this_property": ["Our DFT code, r²SCAN single point with Bader charges (4 atoms, 2,400 k-points): 10 s on 16 vCPUs (AMD EPYC)."]}}